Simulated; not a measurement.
{"formula": "Ti4C2PS", "space_group": "P-6m2", "property": "electric field gradients and quadrupole couplings", "method": {"name": "r²SCAN", "program": "dft", "known_error": "In our tests on 74 crystals, 83 quadrupole couplings of various elements lay typically 10% from the measured ones, and within 25% four times in five, though small ones can be far off."}, "notes": ["The gradients are for atoms at rest. Vzz is the tensor's principal value of largest size. A coupling is the size of eQVzz/h, for the isotope's tabulated quadrupole moment Q (Stone, IAEA, INDC(NDS)-0833, 2021). A site's number counts its element's sites in the structure's order."], "caution": "Some of these results are doubtful; see the notes after them.", "structure": {"cell": {"a": 3.195, "c": 11.335}, "sites": [["Ti", "2g", 0, 0, 0.3504], ["Ti", "2h", "1/3", "2/3", 0.1497], ["C", "2i", "2/3", "1/3", 0.2516], ["P", "1a", 0, 0, 0], ["S", "1d", "1/3", "2/3", 0.5]], "relaxed_in": "r²SCAN", "starting_structure": "a calculated one from the Open Quantum Materials Database"}, "values": {"sites": {"Ti1": {"Vzz_1e21_V_per_m2": 0.22, "asymmetry": 0.0, "Vzz_axis": "along c", "isotope": "49Ti", "quadrupole_coupling_size_MHz": 1.29, "highest_NQR_line_MHz": 0.275}, "Ti2": {"Vzz_1e21_V_per_m2": -0.49, "asymmetry": 0.0, "Vzz_axis": "along c", "isotope": "49Ti", "quadrupole_coupling_size_MHz": 2.9, "highest_NQR_line_MHz": 0.621}, "C": {"Vzz_1e21_V_per_m2": 0.32, "asymmetry": 0.0}, "P": {"Vzz_1e21_V_per_m2": -2.77, "asymmetry": 0.0}, "S": {"Vzz_1e21_V_per_m2": 2.19, "asymmetry": 0.0, "isotope": "33S", "quadrupole_coupling_size_MHz": 3.68, "highest_NQR_line_MHz": 1.84}}}, "ground_state": {"method": "r²SCAN", "program": "dft", "energy_above_hull_meV_per_atom": 11, "magnetic_order": "none"}, "notes_on_the_results": {"notes": ["At C, P and S, a coarser mesh of k-points may change the gradient by up to a quarter, or by 0.04 × 10²¹ V/m² where it is small."]}, "run_times": {"this_property": ["r²SCAN single point with electric field gradients (8 atoms, 5,408 k-points): 18 s on 16 vCPUs (AMD EPYC).", "r²SCAN single point with electric field gradients (8 atoms, 2,400 k-points): 24 s on 4 vCPUs (AMD EPYC).", "Together these used 6.4 vCPU-minutes."]}}